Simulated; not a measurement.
{"formula": "Sc2CO", "space_group": "R-3m", "property": "Raman spectrum", "method": {"name": "harmonic modes at Γ, from force constants by perturbation theory in r²SCAN", "program": "The DFT code, with our own scripts for the modes and their symmetries", "known_error": "In our tests on 8 metals, half of 23 measured Raman lines were met within 2.1%, but three were 13 to 15% off."}, "notes": ["The lines' areas aren't calculated.", "The k-points can move a metal's low modes far: in our tests a denser mesh raised one by half in one metal, and made a large imaginary one real in another."], "caution": "Some of these results are doubtful; see the notes after them.", "structure": {"cell": {"a": 3.235, "c": 15.846}, "sites": [["Sc", "6c", 0, 0, 0.2536], ["C", "3a", 0, 0, 0], ["O", "3b", 0, 0, 0.5]], "relaxed_in": "r²SCAN", "starting_structure": "a calculated one from the Materials Project"}, "values": {"lines_allowed_by_symmetry": 2, "strongest_line_cm-1": null, "strongest_line_percent_of_area": null, "strongest_line_efficiency_1e-9_per_cm_per_sr": null, "total_efficiency_1e-9_per_cm_per_sr": null, "lines": [{"frequency_cm-1": 212, "symmetry": "Eg", "kinetic_energy_and_motion": "Sc 100%"}, {"frequency_cm-1": 428, "symmetry": "A1g", "kinetic_energy_and_motion": "Sc 100%"}], "optical_modes_by_where_symmetry_allows_them": {"Raman": "A1g + Eg", "infrared": "2A2u + 2Eu"}}, "ground_state": {"method": "r²SCAN", "program": "dft", "energy_above_hull_meV_per_atom": 20, "magnetic_order": "none"}, "notes_on_the_results": {"notes": ["In r²SCAN the crystal has no gap, so any laser would be in resonance.", "A separate calculation of its harmonic spectrum, by frozen waves, found no imaginary mode at its own wavevectors.", "The remaining notes are on the crystal's structure and ground state.", "The crystal lies 20 meV per atom above another structure of this formula, one from our own calculations in space group I4_1/amd.", "The ground state's bands, in r²SCAN, touch or overlap only slightly, and that functional can close a real gap."]}, "run_times": {"this_property": ["r²SCAN DFPT Γ-point phonons with their ground state (4 atoms, 4,000 k-points): 8.2 min on 16 vCPUs (Intel Xeon)."]}}